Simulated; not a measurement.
{"material": "amorphous Ge₂₅Se₇₀S₅", "family": "selector and phase-change alloys", "design": {"base": "Se", "second": "Ge", "second_percent": 25, "third": "S", "third_percent": 5, "fourth": null, "fourth_percent": 0}, "nominal_atomic_percent": {"Ge": 25.0, "S": 5.0, "Se": 70.0}, "method": "A learned potential (a NEP) cooled 6 melts of about 100 atoms (starting temperature 1200 K) at 0.7 K/ps, under 0.3 GPa, and another, PET-MAD, annealed them. r²SCAN+rVV10 then relaxed each glass's atoms and volume at 0 K. The melts were cooled under a load, which was chosen to bring six trial glasses near their measured densities. So fast a quench leaves more disorder than a real glass has, and the composition may really crystallise or unmix. VASP then calculated the cells in r²SCAN+rVV10 at one k-point, without spin. A learned potential proposes how the ions follow a strain or a field, and directions in which it slides are pinned. That can leave one cell's modulus a fifth too high. The moduli are Voigt's averages, an upper bound. Neighbours are counted within 0.4 Å of the sum of their covalent radii but not across four-membered rings, and their means are over the atoms. The mean bond length averages each kind of bond's median. The formation energy is from the elements' crystals and molecules, with no correction. The electrons' responses are plain r²SCAN's. The spectrum is of independent electrons on a finer mesh, with the empty bands raised by HSE06's shift. Tauc's line is fitted where α is 100,000 to 400,000 per cm. The index is at 1550 nm, from that spectrum alone. The index leaves out the defects' absorption, below the Tauc gap or under 0.25 eV in r²SCAN. A nearly gapless cell's index can be a fifth from the others'.", "check_against_measurements": {"summary": "Against measurements on chalcogenide films and glasses, this method's mean error, and its root-mean-square error in a change, were: density 3% low and 4% (32 cases, and 1 with no value); Young's modulus 14% low and 20% (32 cases); index 7% high and 11% (18 cases); dielectric constant κ 4% high and 24% (8 cases, and 2 with no value); Tauc gap 22% low and 29% (27 cases). Over amorphous materials of all sorts, they were 1% high and 2% for 50 bond lengths, and 1% high and 13% for 53 coordination numbers. Between like materials the Tauc gap did no better than predicting no change. There were too few cases to judge dielectric constant κ. No formation energy or thermal conductivity was compared.", "properties": {"density": {"bar": "met", "least_change_taken_as_resolved": "10%"}, "Young's modulus": {"bar": "missed, with an error in a change of 20%, against a bar of 13% and 44% for predicting no change", "least_change_taken_as_resolved": "22%"}, "refractive index": {"bar": "missed, with an error in a change of 11%, against a bar of 3.5% and 22% for predicting no change", "least_change_taken_as_resolved": "13%"}, "mean bond length": {"bar": "missed, with an error in a change of 2.7% among films, against a bar of 2% and 22% for predicting no change", "least_change_taken_as_resolved": "4%"}, "mean coordination number": {"bar": "missed, with an error in a change of 13% (15% among films), against a bar of 10% and 69% for predicting no change", "least_change_taken_as_resolved": "17%"}}, "failed": {"Tauc gap, between like materials": "an error in a change of 29%, against a bar of 9% and 24% for predicting no change"}}, "remarks": ["Tauc's line is fitted to the cells' mean r²SCAN spectrum of independent electrons, raised by that much, where α is 100,000 to 400,000 cm⁻¹."], "density_g_per_cm3": {"mean": 3.96, "standard_error": 0.019, "cells": 6}, "youngs_modulus_gpa": {"mean": 11.95, "standard_error": 0.557, "cells": 6}, "refractive_index": {"mean": 2.38, "standard_error": 0.014, "cells": 4}, "static_dielectric_constant": {"mean": 7.493, "standard_error": 0.171, "cells": 4}, "tauc_gap_ev": {"mean": 1.851, "standard_error": 0.067, "cells": 4}, "mean_coordination": {"mean": 2.507, "standard_error": 0.004, "cells": 6}, "mean_bond_length_angstrom": {"mean": 2.364, "standard_error": 0.001, "cells": 6}, "formation_energy_ev_per_atom": {"mean": -0.149, "standard_error": 0.002, "cells": 6}, "neighbours": {"Ge": {"S": {"number": 0.38, "median_distance_angstrom": 2.238}, "Se": {"number": 3.62, "median_distance_angstrom": 2.38}}, "S": {"Ge": {"number": 1.9, "median_distance_angstrom": 2.238}, "Se": {"number": 0.1, "median_distance_angstrom": 2.217}}, "Se": {"Ge": {"number": 1.293, "median_distance_angstrom": 2.38}, "Se": {"number": 0.71, "median_distance_angstrom": 2.355}}}, "spectrum": {"note": "Near and below the gap it includes the defect states that so fast a quench leaves.", "photon_energy_ev": [0.9, 1.4, 1.9, 2.4, 2.9, 3.4, 3.9, 4.4, 4.9], "epsilon_2": [0.0, 0.063, 0.275, 1.183, 3.053, 4.972, 5.522, 4.869, 5.055]}, "notes_on_the_results": {"remarks": ["HSE06's highest filled and lowest empty levels at Γ, which may be a defect's, lie 2.14, 1.35, 2.17, 1.01 eV apart in the cells. It puts the six levels on each side of the gap 0.62 eV further apart, on average, than r²SCAN does.", "The cells' own indices are 2.408, 2.401, 2.357, 2.356, and those cells' mean density is 3.950 g/cm³."]}, "run_times": ["melt and quench on a learned NEP in LAMMPS, and an anneal on PET-MAD-S 1.6, 6 runs (100 atoms): 1,013 to 1,181 s each on 4 vCPUs (AMD EPYC).", "r²SCAN+rVV10 relaxation in VASP, 6 runs (100 atoms): 610 to 1,717 s each on 16 vCPUs (AMD EPYC, Intel Xeon).", "r²SCAN response to a field in VASP, 4 runs (100 atoms): 1,202 to 1,929 s each on 16 vCPUs (Intel Xeon).", "r²SCAN+rVV10 force constants in VASP, 4 runs (100 atoms): 598 to 947 s each on 16 vCPUs (AMD EPYC, Intel Xeon).", "r²SCAN+rVV10 elastic constants in VASP, 6 runs (100 atoms): 737 to 1,192 s each on 16 vCPUs (AMD EPYC, Intel Xeon).", "HSE06 levels in VASP, 4 runs (100 atoms): 155 to 187 s each on 16 vCPUs (AMD EPYC, Intel Xeon).", "r²SCAN optical spectrum in VASP, 4 runs (100 atoms): 410 to 1,682 s each on 16 vCPUs (AMD EPYC, Intel Xeon)."]}